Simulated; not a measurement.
{"formula": "Y4SnSbN", "space_group": "Cmcm", "property": "orbital make-up of the electronic states", "method": {"name": "r²SCAN+rVV10, with Löwdin's projections of the states", "program": "our DFT code", "known_error": "In our tests on 61 crystals, our DFT code and VASP agreed within 0.05 eV on a centre and 1 point on a share nine times in ten, but another choice of orbitals often changes a share by 10 to 60% of itself, and typically moves a centre by 0.1 eV, or by 0.3 for an early metal's d and 0.7 for a metal's p."}, "notes": ["Our DFT code projects the states on free atoms' orbitals, made orthogonal by Löwdin's method, and our own script averages over energy, so counts and shares are approximate.", "A shell's centre is the mean energy of the middle 80% of its filled states, over all its element's atoms, and its marks are the means around their 10% and 90% points. Its count includes its share of the bonds, so a formally empty shell has one too.", "What a shell has below the lowest energy that is counted, as in the 2s bands of N, O and F, is left out, so its count can be short.", "Energies are from the Fermi level, and states are counted down to −12 eV, or −17 for Sn 5s and Sb 5s. A shell may have gaps between its marks, so its centre is a mean and needn't be a level. Weight in a distant band can pull a mark far out, and the centre too.", "Densities of states are of both spins, and are converged to about 5%, except beside narrow peaks and in dips. Those at the Fermi level are averaged over about 0.1 eV, so beside a steep edge they take in its tail.", "The rest of the states lies in shells that aren't named, such as most elements' outer s, or in no orbital, as between the atoms. Most metals' empty p shells aren't projected on, so their neighbours' counts and shares take in part of that weight.", "The d shell of Y is wide enough to take in part of the neighbours' states, so its weight in the filled states and at the Fermi level can be too high.", "These states are calculated without spin–orbit coupling, which would split Sb 5p and Sn 5p."], "caution": "The crystal's structure or ground state is in some doubt; see the notes after the results.", "values": {"filled_shells": {"Y 4d": {"electrons_per_atom": 1.9, "centre_eV": -2.64, "lower_mark_eV": -6.2, "upper_mark_eV": -0.3}, "Sn 5s": {"electrons_per_atom": 1.3, "centre_eV": -7.76, "lower_mark_eV": -8.0, "upper_mark_eV": -6.4}, "Sn 5p": {"electrons_per_atom": 3.3, "centre_eV": -2.24, "lower_mark_eV": -3.7, "upper_mark_eV": -1.4}, "Sb 5s": {"electrons_per_atom": 1.5, "centre_eV": -10.14, "lower_mark_eV": -10.4, "upper_mark_eV": -9.3}, "Sb 5p": {"electrons_per_atom": 3.8, "centre_eV": -3.34, "lower_mark_eV": -4.5, "upper_mark_eV": -2.3}, "N 2p": {"electrons_per_atom": 4.1, "centre_eV": -3.99, "lower_mark_eV": -5.0, "upper_mark_eV": -2.8}}, "states_at_the_fermi_level_per_eV_per_atom": 0.43, "mean_states_per_eV_per_atom_in_ranges_from_the_fermi_level": {"−1.5 to 0 eV": 0.25, "−0.3 to 0 eV": 0.43, "0 to 0.3 eV": 0.59, "0 to 1.5 eV": 0.71}, "shares_at_the_fermi_level_percent": {"Y 4d": 86, "Sn 5p": 4, "Sb 5p": 2, "N 2p": 2, "the rest": 5}, "states_at_the_fermi_level_per_eV_per_atom_of_its_element": {"Y 4d": 0.66, "Sn 5s": 0.006, "Sn 5p": 0.13, "Sb 5s": 0.006, "Sb 5p": 0.072, "N 2p": 0.052}}, "structure": {"cell": {"a": 6.548, "b": 16.069, "c": 6.55}, "sites": [["Y", "4c", 0, 0.0863, 0.25], ["Y", "4c", 0, 0.4146, 0.25], ["Y", "8d", 0.25, 0.25, 0], ["Sn", "4c", 0, 0.608, 0.25], ["Sb", "4c", 0, 0.8915, 0.25], ["N", "4c", 0, 0.2498, 0.25]], "relaxed_in": "r²SCAN+rVV10", "starting_structure": "a calculated one from the Alexandria database"}, "ground_state": {"method": "r²SCAN+rVV10", "program": "our DFT code", "energy_above_hull_meV_per_atom": 82, "magnetic_order": "ferromagnetic"}, "notes_on_the_results": {"notes": ["Within 1.5 eV of the Fermi level the density of states, per eV and atom and averaged over about 0.1 eV, is highest (0.94) at +1.35 eV. Within 1.5 eV of the Fermi level it is lowest (0.038) at −0.85 eV.", "The remaining notes are on the crystal's structure and ground state.", "DFT often gives a metal weak moments that the real one lacks, so this one's may not be real."]}, "run_times": {"this_property": ["Our DFT code, r²SCAN+rVV10 single point with density of states (14 atoms, 6×6×6 k-mesh, 1,210-point k-mesh for the density of states, spin-polarised): 85 s on 16 vCPUs (AMD EPYC)."]}}